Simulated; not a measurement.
{"formula": "MgAg3", "space_group": "Pm-3m", "property": "plasma frequency and Fermi velocity", "method": {"name": "r²SCAN", "program": "The DFT code and BoltzTraP2 26.3.1", "known_error": "In our tests on 28 metals, its plasma frequencies missed the measured ones by 13% in the median and were mostly too high, most of all in the magnets Fe and FeSn, at 1.7 and 2.6 times the measured."}, "notes": ["BoltzTraP2 interpolated the bands from 110 irreducible k-points. The sums over the Fermi surface are at 300 K, without spin–orbit coupling. The plasma frequency is Drude's, unscreened. All electrons are taken to have one mean free path λ, which isn't calculated. Correlations that make electrons heavier are left out."], "structure": {"cell": {"a": 4.118}, "sites": [["Mg", "1a", 0, 0, 0], ["Ag", "3c", 0, 0.5, 0.5]], "relaxed_in": "r²SCAN", "starting_structure": "a calculated one from the Materials Project"}, "values": {"plasma_frequency_eV": 8.84, "rms_fermi_velocity_1e5_m_per_s": 13.7, "resistivity_times_mean_free_path_1e-16_ohm_m2": 8.84}, "ground_state": {"method": "r²SCAN", "program": "dft", "energy_above_hull_meV_per_atom": 5, "magnetic_order": "none"}, "notes_on_the_results": {"notes": ["The remaining notes are on the crystal's structure and ground state.", "The crystal lies 5 meV per atom above another structure of this formula, one built by analogy with a form of MgAu₃, in space group Cmcm."]}, "run_times": {"this_property": ["r²SCAN single point with band energies, 3 runs (4 atoms, 686 k-points): from 3 s (bands at 56 k-points) to 11 s (bands at 320 k-points) on 4 vCPUs, summing to 18 s.", "BoltzTraP2, band interpolation and Boltzmann transport, 2 runs (4 atoms, 3 bands): 7 s (56 irreducible k-points) and 8 s (110 irreducible k-points) on 4 vCPUs (Intel Xeon).", "Together these used 2.2 vCPU-minutes."]}}